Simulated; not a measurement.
{"formula": "Ni3P", "space_group": "I-4", "property": "relaxed structure and ground state", "method": {"name": "AM05", "program": "VASP 6.6.1", "in_general": "The crystal is relaxed with density functional theory in VASP, a plane-wave PAW code, using AM05, a GGA functional, with spin. DFT starts from a learned potential's guess (PET-MAD or PET-OMat) where that lies near the starting structure, and from the starting structure too where the guess goes far. A few collinear magnetic orders are tried wherever a moment survives, and the relaxation keeps the starting symmetry unless such an order lowers it. All this is at 0 K, for perfectly ordered crystals, without zero-point energy, spin–orbit coupling, a Hubbard U or long-range dispersion forces. VASP gives the energies, forces and stresses, and our own optimiser moves the atoms and the cell, with the stress corrected for the finite cutoff."}, "values": {"volume_Å3_per_atom": 10.51, "density_g_per_cm3": 8.18, "formation_energy_eV_per_atom": -0.536, "band_gap_eV": 0.0, "magnetic_order": "none"}, "structure": {"cell": {"a": 8.823, "c": 4.318}, "sites": [["Ni", "8g", 0.0324, 0.1345, 0.2262], ["Ni", "8g", 0.0771, 0.6123, 0.0082], ["Ni", "8g", 0.1686, 0.7204, 0.4956], ["P", "8g", 0.0481, 0.2143, 0.7299]], "relaxed_in": "AM05", "starting_structure": "a measured one from the Crystallography Open Database", "before_relaxation": {"space_group": "I-4", "cell": {"a": 8.95, "c": 4.385}, "sites": [["Ni", "8g", 0.031, 0.1349, 0.222], ["Ni", "8g", 0.0783, 0.6132, 0.002], ["Ni", "8g", 0.1677, 0.7201, 0.5], ["P", "8g", 0.0458, 0.2131, 0.73]]}}, "measured": ["Measured at an unlisted temperature: a = 8.950 Å and c = 4.385 Å (Skála and Drábek, Mineralogical Magazine, 2003; COD 9011823). The relaxed volume is 4.3% smaller. In the measured cell, the relaxed fractional coordinates put every atom within 0.03 Å of its measured place."], "notes_on_the_results": {"notes": ["Relaxed Ni₃P: space group I-4, 16 atoms in the primitive cell, 10.51 Å³ per atom, 8.18 g/cm³", "Neighbours: Ni1 has 4 P at 2.26 to 2.31 Å and 7 Ni at 2.44 to 2.61 Å. Ni2 has 2 P at 2.18 and 2.24 Å and 12 Ni at 2.40 to 2.88 Å. Ni3 has 3 P (1 at 2.19, 1 at 2.24 and 1 at 2.30 Å) and 10 Ni at 2.45 to 2.78 Å. P has 9 Ni at 2.18 to 2.31 Å.", "Formation energy: −0.536 eV per atom, from ferromagnetic fcc Ni (space group Fm-3m) and black P (space group Cmce; measured enthalpies start from red P or else from white P, which lies higher).", "Magnetism: no moments. No lower state came from starting with parallel spins.", "Band gap (AM05): none, so it is a metal. The density of states at the Fermi level, averaged over about 0.1 eV, is 0.54 per eV per atom."]}, "run_times": {"this_calculation": ["VASP, AM05 single point, 4 runs (16 atoms): from 45 s (160 k-points, light settings) to 2.4 min (320 k-points) on 32 vCPUs, summing to 5.7 min.", "The learned potential PET-OMat, finite-difference Hessian to precondition DFT's relaxation (16 atoms): 10 s on 4 vCPUs (AMD EPYC).", "VASP, AM05 relaxation (16 atoms, 160 k-points, 4 steps): 4.5 min on 32 vCPUs (Intel Xeon).", "VASP, AM05 single point with band energies (16 atoms, 320 k-points, bands at 101 k-points): 5.6 min on 32 vCPUs (AMD EPYC).", "Together these used 8.4 vCPU-hours."]}}